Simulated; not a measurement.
{"formula": "NaLi2Cl3", "space_group": "I4/mmm", "property": "orbital make-up of the electronic states", "method": {"name": "r²SCAN, with Löwdin's projections of the states", "program": "our DFT code", "known_error": "In our tests on 61 crystals, our DFT code and VASP agreed within 0.05 eV on a centre and 1 point on a share nine times in ten, but another choice of orbitals often changes a share by 10 to 60% of itself, and typically moves a centre by 0.1 eV, or by 0.3 for an early metal's d and 0.7 for a metal's p."}, "notes": ["Our DFT code projects the states on free atoms' orbitals, made orthogonal by Löwdin's method, and our own script averages over energy, so counts and shares are approximate.", "A shell's centre is the mean energy of the middle 80% of its filled states, over all its element's atoms, and its marks are the means around their 10% and 90% points. Its count includes its share of the bonds, so a formally empty shell has one too.", "Energies are from the valence-band top, and states are counted down to −17 eV. A shell may have gaps between its marks, so its centre is a mean and needn't be a level. Weight in a distant band can pull a mark far out, and the centre too.", "The shares of the highest filled and the lowest empty state are means over any states that are degenerate with them. Those within 0.3 eV can differ, since a flatter band nearby can outweigh that state.", "The remaining notes are on the crystal's structure and ground state.", "The gap of a halide in r²SCAN is typically 25 to 35% too narrow, by our tests."], "caution": "Some of these results are doubtful; see the notes after them.", "values": {"filled_shells": {"Cl 3p": {"electrons_per_atom": 5.8, "centre_eV": -1.07, "lower_mark_eV": -2.2, "upper_mark_eV": -0.3}}, "shares_within_0.3_eV_of_the_valence_band_top_percent": {"Cl 3p": 99, "the rest": 1}, "shares_within_0.3_eV_of_the_conduction_band_bottom_percent": {"Cl 3p": 2, "the rest": 98}, "shares_of_the_highest_filled_state_percent": {"Cl 3p": 100}, "shares_of_the_lowest_empty_state_percent": {"the rest": 100}}, "structure": {"cell": {"a": 3.774, "c": 15.794}, "sites": [["Na", "2a", 0, 0, 0], ["Li", "4e", 0, 0, 0.3293], ["Cl", "2b", 0, 0, 0.5], ["Cl", "4e", 0, 0, 0.1725]], "relaxed_in": "r²SCAN", "starting_structure": "a calculated one from the Alexandria database"}, "ground_state": {"method": "r²SCAN", "program": "our DFT code", "energy_above_hull_meV_per_atom": 26, "magnetic_order": "none"}, "notes_on_the_results": {"notes": ["The rest of the states lies in shells that aren't named, such as most elements' outer s, or in no orbital, as between the atoms. At the conduction-band bottom it is so large that the named shells are a poor description. Most metals' empty p shells aren't projected on, so their neighbours' counts and shares take in part of that weight."]}, "run_times": {"this_property": ["Our DFT code, r²SCAN single point with density of states (6 atoms, 7×7×7 k-mesh, 15×15×15 k-mesh for the density of states): 5 s on 16 vCPUs (Intel Xeon)."]}}